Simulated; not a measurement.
{"formula": "ScZrPd2", "space_group": "P4/mmm", "property": "electric field gradients and quadrupole couplings", "method": {"name": "r²SCAN", "program": "our DFT code", "known_error": "In our tests on 74 crystals, 83 quadrupole couplings of various elements lay typically 10% from the measured ones, and within 25% four times in five, though small ones can be far off."}, "notes": ["The gradients are for atoms at rest. Vzz is the tensor's principal value of largest size. A coupling is the size of eQVzz/h, for the isotope's tabulated quadrupole moment Q (Stone, IAEA, INDC(NDS)-0833, 2021).", "The gradient at Pd is what is left of large parts that cancel. In our repeats of gradients over 0.3 × 10²¹ V/m² that passed our other checks, our DFT code's and VASP's sizes differed by over a quarter at 3 of 36 sites of Pd and 12 of 55 of Pt."], "caution": "Some of these results are doubtful; see the notes after them.", "structure": {"cell": {"a": 4.765, "c": 3.221}, "sites": [["Sc", "1a", 0, 0, 0], ["Zr", "1c", 0.5, 0.5, 0], ["Pd", "2e", 0, 0.5, 0.5]], "relaxed_in": "r²SCAN", "starting_structure": "a calculated one from the Alexandria database"}, "values": {"sites": {"Sc": {"Vzz_1e21_V_per_m2": 1.12, "asymmetry": 0.0, "Vzz_axis": "along c (towards a neighbouring Sc)", "isotope": "45Sc", "quadrupole_coupling_size_MHz": 5.96, "highest_NQR_line_MHz": 1.28}, "Zr": {"Vzz_1e21_V_per_m2": -0.84, "asymmetry": 0.0, "isotope": "91Zr", "quadrupole_coupling_size_MHz": 3.57, "highest_NQR_line_MHz": 1.07}, "Pd": {"Vzz_1e21_V_per_m2": 1.45, "asymmetry": 0.21, "isotope": "105Pd", "quadrupole_coupling_size_MHz": 23.2, "highest_NQR_line_MHz": 6.88}}}, "ground_state": {"method": "r²SCAN", "program": "our DFT code", "energy_above_hull_meV_per_atom": 58, "magnetic_order": "none"}, "notes_on_the_results": {"notes": ["At Zr and Pd, a coarser mesh of k-points may change the gradient by up to a quarter, or by 0.04 × 10²¹ V/m² where it is small."]}, "run_times": {"this_property": ["Our DFT code, r²SCAN single point with electric field gradients (4 atoms, 13,872 k-points): 18 s on 16 vCPUs (Intel Xeon).", "Our DFT code, r²SCAN single point with electric field gradients (4 atoms, 5,184 k-points): 14 s on 4 vCPUs (AMD EPYC).", "Together these used 5.7 vCPU-minutes."]}}